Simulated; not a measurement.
{"formula": "NbN", "space_group": "Fm-3m", "property": "relaxed structure and ground state", "method": {"name": "r²SCAN0", "program": "dft", "in_general": "The crystal is relaxed with density functional theory in a plane-wave PAW code, using r²SCAN0, a hybrid of r²SCAN with a quarter of exact exchange, with spin. DFT starts from a learned potential's guess (PET-MAD or PET-OMat) where that lies near the starting structure, and from the starting structure too where the guess goes far. A few collinear magnetic orders are tried wherever a moment survives, and the relaxation keeps the starting symmetry unless such an order lowers it. All this is at 0 K, for perfectly ordered crystals, without zero-point energy, spin–orbit coupling, a Hubbard U or long-range dispersion forces. Here r²SCAN relaxes each crystal first and searches its magnetic orders. r²SCAN0 then relaxes it again on a coarser k-mesh, and its energy is corrected to the usual mesh by the change that r²SCAN shows between the two. In HSE06, where we tested it, that leaves an error of about 2 meV per atom in an insulator, and up to 20 in a metal. Where both functionals give a crystal no moments and a gap of over 0.15 eV, and r²SCAN shows that the coarser mesh displaces its structure, that is corrected in the same way."}, "notes": ["r²SCAN0 began from r²SCAN's result, and ran on a coarser k-mesh. Its energy is corrected to the usual mesh by the change that r²SCAN shows between the two, which in a metal leaves it uncertain by 5 to 20 meV per atom."], "values": {"volume_Å3_per_atom": 10.5, "density_g_per_cm3": 8.46, "formation_energy_eV_per_atom": -1.09, "band_gap_eV": 0.0, "magnetic_order": "none"}, "structure": {"cell": {"a": 4.379}, "sites": [["Nb", "4a", 0, 0, 0], ["N", "4b", 0.5, 0.5, 0.5]], "relaxed_in": "r²SCAN0", "starting_structure": "a measured one from the Crystallography Open Database", "before_relaxation": {"space_group": "Fm-3m", "cell": {"a": 4.382}, "sites": [["Nb", "4a", 0, 0, 0], ["N", "4b", 0.5, 0.5, 0.5]]}}, "measured": ["Measured at an unlisted temperature: a = 4.382 Å (Yen et al., Journal of Applied Physics 38, 2268, 1967; COD 1539407). The relaxed volume is 0.2% smaller."], "notes_on_the_results": {"notes": ["Relaxed NbN: space group Fm-3m, 2 atoms in the primitive cell, 10.50 Å³ per atom, 8.46 g/cm³", "Neighbours: Nb has 6 N at 2.19 Å and 12 Nb at 3.10 Å [NbN₆ octahedron]. N has 6 Nb at 2.19 Å.", "Formation energy: −1.090 eV per atom, from bcc Nb (space group Im-3m) and N₂ molecules.", "Magnetism: no moments. No lower state with moments came from a search in r²SCAN, or from a start with high spins in r²SCAN0. r²SCAN0 wasn't started with opposed spins, with which it often opens a gap in a salt whose d levels are partly filled. So such a state may lie lower.", "r²SCAN had relaxed the crystal to 10.73 Å³ per atom.", "Band gap (r²SCAN0): none, so it is a metal."]}, "run_times": {"this_calculation": ["r²SCAN single point, 6 runs (2 atoms): from 1 s (2,000 k-points) to 5 s (432 k-points, spin-polarised) on 4 vCPUs, summing to 17 s.", "r²SCAN relaxation, 3 runs (2 atoms, 4 steps): from 8 s (21×21×21 k-mesh) to 12 s (16×16×16 k-mesh, spin-polarised) on 4 vCPUs (AMD EPYC), summing to 30 s.", "r²SCAN+U single point, 22 runs: from 2 s (2 atoms, 432 k-points, spin-polarised) to 4.8 min (4 atoms, 1,372 k-points, spin-polarised, light settings) on 4 vCPUs (Intel Xeon), summing to 13 min.", "r²SCAN+U search for the lowest filling of the orbitals, 2 runs (spin-polarised, light settings): 4 s (2 atoms, 5×5×5 k-mesh) and 12 s (4 atoms, 64 k-points) on 4 vCPUs (Intel Xeon).", "r²SCAN0 single point, 4 runs (2 atoms, 2,000 k-points): from 15 s to 1.9 min (spin-polarised) on 16 vCPUs (AMD EPYC), summing to 4.1 min.", "PBEsol+U single point (2 atoms, 5×5×5 k-mesh, spin-polarised): 1 s on 4 vCPUs (AMD EPYC).", "r²SCAN0 relaxation (2 atoms, 2,000 k-points, 5 steps): 66 s on 16 vCPUs (AMD EPYC).", "Together these used 2.3 vCPU-hours."]}}